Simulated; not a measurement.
{"formula": "ZrTi3Ir4", "space_group": "P4/mmm", "property": "orbital make-up of the electronic states", "method": {"name": "r²SCAN, with Löwdin's projections of the states", "program": "our DFT code", "known_error": "In our tests on 61 crystals, our DFT code and VASP agreed within 0.05 eV on a centre and 1 point on a share nine times in ten, but another choice of orbitals often changes a share by 10 to 60% of itself, and typically moves a centre by 0.1 eV, or by 0.3 for an early metal's d and 0.7 for a metal's p."}, "notes": ["Our DFT code projects the states on free atoms' orbitals, made orthogonal by Löwdin's method, and our own script averages over energy, so counts and shares are approximate.", "A shell's centre is the mean energy of the middle 80% of its filled states, over all its element's atoms, and its marks are the means around their 10% and 90% points. Its count includes its share of the bonds, so a formally empty shell has one too.", "Energies are from the Fermi level, and states are counted down to −12 eV, or −17 for Zr 4d and Ti 3d. A shell may have gaps between its marks, so its centre is a mean and needn't be a level. Weight in a distant band can pull a mark far out, and the centre too.", "Densities of states are of both spins, and are converged to about 5%, except beside narrow peaks and in dips. Those at the Fermi level are averaged over about 0.1 eV, so beside a steep edge they take in its tail.", "The rest of the states lies in shells that aren't named, such as most elements' outer s, or in no orbital, as between the atoms. Most metals' empty p shells aren't projected on, so their neighbours' counts and shares take in part of that weight.", "These states are calculated without spin–orbit coupling, which would split Ir 5d.", "The remaining notes are on the crystal's structure and ground state.", "r²SCAN can give a metal moments that are too large, or that the real one lacks, and can choose the wrong order."], "structure": {"cell": {"a": 4.2, "c": 7.087}, "sites": [["Zr", "1a", 0, 0, 0], ["Ti", "1b", 0, 0, 0.5], ["Ti", "1c", 0.5, 0.5, 0], ["Ti", "1d", 0.5, 0.5, 0.5], ["Ir", "4i", 0, 0.5, 0.2756]], "relaxed_in": "r²SCAN", "starting_structure": "a calculated one from the Alexandria database"}, "values": {"filled_shells": {"Zr 4d": {"electrons_per_atom": 3.1, "centre_eV": -2.77, "lower_mark_eV": -5.4, "upper_mark_eV": -0.3}, "Ti 3d": {"electrons_per_atom": 2.8, "centre_eV": -2.77, "lower_mark_eV": -5.3, "upper_mark_eV": -0.3}, "Ir 5d": {"electrons_per_atom": 8.0, "centre_eV": -3.44, "lower_mark_eV": -5.2, "upper_mark_eV": -1.6}}, "states_at_the_fermi_level_per_eV_per_atom": 0.5, "mean_states_per_eV_per_atom_in_ranges_from_the_fermi_level": {"−1.5 to 0 eV": 0.58, "−0.3 to 0 eV": 0.8, "0 to 0.3 eV": 0.46, "0 to 1.5 eV": 0.99}, "shares_at_the_fermi_level_percent": {"Ti 3d": 46, "Ir 5d": 24, "Zr 4d": 13, "the rest": 18}, "states_at_the_fermi_level_per_eV_per_atom_of_its_element": {"Zr 4d": 0.52, "Ti 3d": 0.62, "Ir 5d": 0.24}}, "ground_state": {"method": "r²SCAN", "program": "our DFT code", "energy_above_hull_meV_per_atom": 42, "magnetic_order": "antiferromagnetic"}, "notes_on_the_results": {"notes": ["Within 1.5 eV of the Fermi level the density of states, per eV and atom and averaged over about 0.1 eV, is highest (1.78) at +1.25 eV. Within 1.5 eV of the Fermi level it is lowest (0.43) at −0.90 eV."]}, "run_times": {"this_property": ["Our DFT code, r²SCAN single point with density of states (16 atoms, 225 k-points, 1,296-point k-mesh for the density of states, spin-polarised): 78 s on 16 vCPUs (AMD EPYC)."]}}